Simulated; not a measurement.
{"formula": "KBiP4O12", "space_group": "P2_1", "property": "Bader charges", "method": {"name": "r²SCAN, with Bader's analysis of the density", "program": "our DFT code", "known_error": "In our tests on over 100 crystals, our DFT code's and VASP's mean charges of an element differed by 0.01 e in the median, and by about 0.3 e at most, in perchlorates, where our DFT code's match a calculation with all the electrons."}, "notes": ["Sites are numbered by element in the order of the structure's list, and are given only where an element's atoms differ by 0.05 e or more.", "A Bader charge is not an oxidation state: in a salt it's usually smaller, and in an alloy it also counts how the atoms share the space.", "Our own script averages the atoms' charges, and gives any maximum of the density on a bond between two like atoms of a non-metal or metalloid to those atoms.", "The values leave out spin–orbit coupling.", "The remaining notes are on the crystal's structure and ground state.", "With spin–orbit coupling a gap in r²SCAN is usually too narrow, so it needn't be nearer the real one than the gap without."], "values": {"mean_charges_e": {"K": 0.89, "Bi": 2.27, "P": 3.88, "O": -1.56}, "charges_of_unlike_sites_e": {"O1": -1.53, "O2": -1.61, "O3": -1.53, "O4": -1.53, "O5": -1.53, "O6": -1.61, "O7": -1.61, "O8": -1.53, "O9": -1.54, "O10": -1.52, "O11": -1.54, "O12": -1.61}, "mean_basin_volumes_Å3": {"K": 19.6, "Bi": 16.4, "P": 2.9, "O": 16.3}}, "structure": {"cell": {"a": 7.272, "b": 8.462, "c": 7.969, "beta": 91.81}, "sites": [["K", "2a", 0.2334, 0.0031, 0.2801], ["Bi", "2a", 0.2634, 0.3167, 0.7573], ["P", "2a", 0.0653, 0.9461, 0.9012], ["P", "2a", 0.1177, 0.5767, 0.4003], ["P", "2a", 0.4015, 0.7458, 0.899], ["P", "2a", 0.4987, 0.4718, 0.3775], ["O", "2a", 0.034, 0.7313, 0.3503], ["O", "2a", 0.0396, 0.4402, 0.2777], ["O", "2a", 0.0681, 0.4162, 0.9644], ["O", "2a", 0.1042, 0.5219, 0.5763], ["O", "2a", 0.1828, 0.0891, 0.9281], ["O", "2a", 0.189, 0.7923, 0.8768], ["O", "2a", 0.3272, 0.5862, 0.3482], ["O", "2a", 0.3312, 0.0712, 0.6129], ["O", "2a", 0.4243, 0.5887, 0.8198], ["O", "2a", 0.4604, 0.7718, 0.0784], ["O", "2a", 0.4708, 0.3645, 0.5227], ["O", "2a", 0.4886, 0.3765, 0.2049]], "relaxed_in": "r²SCAN", "starting_structure": "a calculated one from the Materials Cloud three-dimensional crystals database, as copied in the data set Massive Atomic Diversity"}, "ground_state": {"method": "r²SCAN", "program": "our DFT code", "energy_above_hull_meV_per_atom": 0, "magnetic_order": "none"}, "notes_on_the_results": {"notes": ["The remaining notes are on the crystal's structure and ground state.", "Without spin–orbit coupling, a wide gap in r²SCAN of an oxide of Bi is typically within about 10% of the measured edge of absorption."]}, "run_times": {"this_property": ["Our DFT code, r²SCAN single point with Bader charges (36 atoms, 90 k-points): 38 s on 16 vCPUs (AMD EPYC)."]}}